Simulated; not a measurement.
{"formula": "ScAu2Si", "space_group": "Cmcm", "property": "orbital make-up of the electronic states", "method": {"name": "r²SCAN, with Löwdin's projections of the states", "program": "our DFT code", "known_error": "In our tests on 61 crystals, our DFT code and VASP agreed within 0.05 eV on a centre and 1 point on a share nine times in ten, but another choice of orbitals often changes a share by 10 to 60% of itself, and typically moves a centre by 0.1 eV, or by 0.3 for an early metal's d and 0.7 for a metal's p."}, "notes": ["Our DFT code projects the states on free atoms' orbitals, made orthogonal by Löwdin's method, and our own script averages over energy, so counts and shares are approximate.", "A shell's centre is the mean energy of the middle 80% of its filled states, over all its element's atoms, and its marks are the means around their 10% and 90% points. Its count includes its share of the bonds, so a formally empty shell has one too.", "Energies are from the Fermi level, and states are counted down to −12 eV, or −17 for Sc 3d and Si 3p. A shell may have gaps between its marks, so its centre is a mean and needn't be a level. Weight in a distant band can pull a mark far out, and the centre too.", "Densities of states are of both spins, and are converged to about 5%, except beside narrow peaks and in dips. Those at the Fermi level are averaged over about 0.1 eV, so beside a steep edge they take in its tail.", "The rest of the states lies in shells that aren't named, such as most elements' outer s, or in no orbital, as between the atoms. Most metals' empty p shells aren't projected on, so their neighbours' counts and shares take in part of that weight.", "The d shell of Sc is wide enough to take in part of the neighbours' states, so its weight in the filled states and at the Fermi level can be too high.", "These states are calculated without spin–orbit coupling, which would split Au 5d."], "structure": {"cell": {"a": 4.01, "b": 10.02, "c": 6.975}, "sites": [["Sc", "4c", 0, 0.0644, 0.25], ["Au", "8f", 0, 0.3654, 0.047], ["Si", "4c", 0, 0.7798, 0.25]], "relaxed_in": "r²SCAN", "starting_structure": "a calculated one from the Alexandria database"}, "values": {"filled_shells": {"Sc 3d": {"electrons_per_atom": 1.9, "centre_eV": -2.41, "lower_mark_eV": -6.8, "upper_mark_eV": -0.3}, "Au 5d": {"electrons_per_atom": 9.6, "centre_eV": -5.51, "lower_mark_eV": -7.0, "upper_mark_eV": -3.6}, "Si 3p": {"electrons_per_atom": 3.4, "centre_eV": -4.05, "lower_mark_eV": -7.6, "upper_mark_eV": -0.6}}, "states_at_the_fermi_level_per_eV_per_atom": 0.35, "mean_states_per_eV_per_atom_in_ranges_from_the_fermi_level": {"−1.5 to 0 eV": 0.42, "−0.3 to 0 eV": 0.43, "0 to 0.3 eV": 0.32, "0 to 1.5 eV": 0.52}, "shares_at_the_fermi_level_percent": {"Sc 3d": 43, "Si 3p": 28, "Au 5d": 16, "the rest": 13}, "states_at_the_fermi_level_per_eV_per_atom_of_its_element": {"Sc 3d": 0.6, "Au 5d": 0.11, "Si 3p": 0.39}}, "ground_state": {"method": "r²SCAN", "program": "our DFT code", "energy_above_hull_meV_per_atom": 56, "magnetic_order": "none"}, "notes_on_the_results": {"notes": ["Within 1.5 eV of the Fermi level the density of states, per eV and atom and averaged over about 0.1 eV, is highest (1.08) at +1.25 eV. Within 1.5 eV of the Fermi level it is lowest (0.24) at +0.65 eV."]}, "run_times": {"this_property": ["Our DFT code, r²SCAN single point with density of states (8 atoms, 500 k-points, 3,240-point k-mesh for the density of states): 25 s on 16 vCPUs (AMD EPYC)."]}}